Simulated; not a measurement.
{"series": "Crystals of M2(OtBu)2(Me)2Cl2 (OtBu is CC(C)(C)[O-]; Me is [CH3-])", "what_changes": "the metal M, or the crystal's form", "about": "These values are gathered from the members' own records, and the series may have further members that aren't given here. A pair of members is compared in the methods that have both. The methods disagree on it if two put it in opposite orders, each by more than any stated margin, and it's otherwise too close to tell if one is within that margin. Signs are counted likewise. A percentage is null where the mean size is within the margin. Agreement between methods doesn't show that they're right.", "quantities": [{"quantity": "the static energy of sublimation, in kJ/mol", "methods_and_checks": ["Plane-wave PAW DFT in VASP 6.6.1, at 520 eV, without spin–orbit coupling. rev-vdW-DF2 relaxed the crystal, with its cell and in its starting symmetry unless a mode at Γ proved clearly unstable, and the free molecule. r²SCAN-D4, r²SCAN+rVV10 and, in all but the dearest crystals, PBE0-D4 are single points on those structures. The compound is taken to stay this crystal and to evaporate whole: melting, other crystal forms, the loss of a ligand and decomposition weren't calculated, so a value doesn't show that it can be sublimed. In a check against measurements, rev-vdW-DF2 met our marks for enthalpies and temperatures, but missed our mark for changes between like compounds. They're mostly halides, carbonyls, cyclopentadienyls and β-diketonates, with no amide or alkoxide. Some vibrations, single points and gases' shapes were redone after its first scores. On 69 measured crystals the enthalpy's mean error was 13% in rev-vdW-DF2, 13% in r²SCAN-D4, 19% in r²SCAN+rVV10 and 11% in PBE0-D4, with biases of +8%, +3%, +17% and +3%. Part of that is the measurements', as two of one compound differ by 13% on average, in the 39 that have several. In rev-vdW-DF2 the change between 92 like pairs was off by 14 kJ/mol (81% of its mean size), with the right sign in 40 of the 53 changes of 10 kJ/mol or more. On 29, the kelvins at which a measured pressure is reached were off by 8%, 12%, 8% and 12%, in that order of methods, and the pressures by a mean 1.0, 1.6, 1.0 and 1.7 powers of ten. For the 16 metal-organics, hypothetical packings included, log10 of the calculated pressure over the measured one averaged +1.2, +1.9, +0.1 and +2.4, and 9 M(acac)3's entropies of sublimation were 12 to 20% too high, which r²SCAN+rVV10's high enthalpies offset. Hypothetical packings were off by 24% in 25 enthalpies and 15% in 6 temperatures, in rev-vdW-DF2. The worst temperature, ZrBr4's, was off by -44%."], "members": [{"member": "Al2(OtBu)2(Me)2Cl2 in P2_1/c, hypothetical, packed as its analogue in COD 4326361", "rev-vdW-DF2": 103.5, "r²SCAN-D4": 89.3, "r²SCAN+rVV10": 101.1, "PBE0-D4": 90.6}, {"member": "Ga2(OtBu)2(Me)2Cl2 in P2_1/c, COD 4326361", "rev-vdW-DF2": 105.4, "r²SCAN-D4": 96.5, "r²SCAN+rVV10": 105.7, "PBE0-D4": 100.2}], "agreement": {"margin": 2.0, "all methods": {"on_each_member's_sign": {"agree": 2, "disagree": 0}, "on_each_pair's_order": {"agree": 0, "disagree": 0, "too_close_to_tell": 1}}, "r²SCAN-D4 against rev-vdW-DF2": {"on_each_member's_sign": {"agree": 2, "disagree": 0}, "on_each_pair's_order": {"agree": 0, "disagree": 0, "too_close_to_tell": 1}, "mean_difference": -11.6, "mean_absolute_difference_as_percent_of_the_mean_size": 11.1, "mean_absolute_difference_in_changes_between_members_as_percent_of_their_mean_size": null}, "r²SCAN+rVV10 against rev-vdW-DF2": {"on_each_member's_sign": {"agree": 2, "disagree": 0}, "on_each_pair's_order": {"agree": 0, "disagree": 0, "too_close_to_tell": 1}, "mean_difference": -1.05, "mean_absolute_difference_as_percent_of_the_mean_size": 1.3, "mean_absolute_difference_in_changes_between_members_as_percent_of_their_mean_size": null}, "PBE0-D4 against rev-vdW-DF2": {"on_each_member's_sign": {"agree": 2, "disagree": 0}, "on_each_pair's_order": {"agree": 0, "disagree": 0, "too_close_to_tell": 1}, "mean_difference": -9.05, "mean_absolute_difference_as_percent_of_the_mean_size": 8.7, "mean_absolute_difference_in_changes_between_members_as_percent_of_their_mean_size": null}}}]}